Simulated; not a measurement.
{"formula": "HfNiAl", "space_group": "P-62m", "property": "vacancy", "of": {"defect": "Hf vacancy", "ends_as": "Ni on Hf's site beside a vacancy of Ni", "charge": 0}, "method": {"name": "r²SCAN supercell, relaxed in a fixed cell", "program": "dft", "known_error": "In 25 pure metals the vacancy's energy was 0.3 eV from the measured one on average and up to 1.1 eV off; no alloy or metallic compound was checked, and of magnetic compounds only two oxides, whose O vacancies were 0.3 and 0.9 eV too high."}, "notes": ["It is in a supercell of 54 atoms that repeats every 9.7 Å.", "In the compound the chemical potential of Hf is at most its element's, and wherever it is lower, the vacancy costs less by as much.", "The values leave out spin–orbit coupling."], "structure": {"cell": {"a": 6.837, "c": 3.43}, "sites": [["Hf", "3f", 0.4084, 0, 0], ["Ni", "1a", 0, 0, 0], ["Ni", "2d", "1/3", "2/3", 0.5], ["Al", "3g", 0.7504, 0, 0.5]], "relaxed_in": "r²SCAN", "starting_structure": "a calculated one from the Materials Project"}, "values": {"formation_energy_with_its_atom_put_in_its_element_eV": 3.42, "the_same_with_no_atom_moved_eV": 4.06, "element_as": "hcp Hf (space group P6_3/mmc)", "change_of_net_moment_muB": 0.0}, "ground_state": {"method": "r²SCAN", "program": "dft", "energy_above_hull_meV_per_atom": 0, "magnetic_order": "none"}, "notes_on_the_results": {"notes": ["Relaxing moves the nearest atoms: 5 Ni by between 2.59 Å inwards and 0.04 Å outwards; 6 Al by 0.21 Å inwards on average. One Ni atom moves into the empty site and leaves its own, so the defect is an antisite beside a vacancy of Ni. The distances that shorten by 0.4 Å or more, to under 3.6 Å, are 4 Ni–Ni from 4.30 to 2.77 Å, 2 Hf–Ni from 4.42 to 3.38 Å, 1 Al–Ni from 5.41 to 2.78 Å, 1 Al–Ni from 5.41 to 2.91 Å, 2 Hf–Ni from 4.04 to 3.57 Å and 2 Al–Al from 3.43 to 2.99 Å.", "A learned potential (PET-OMat) gave DFT its first guess, and found no other low minimum by pushing the atoms around this vacancy. The potential also relaxed nearby atoms of other elements into the empty site. Only its lowest result was a further starting structure for DFT, with one Ni moved in from 2.8 Å away. That led to the lowest form. A form with the site still empty could persist behind a barrier, which wasn't calculated. Such a search can miss a still lower form. Also relaxed: the same site from its first guess, 0.28 eV higher (its largest move is Al's 0.32 Å)."]}, "run_times": {"this_property": ["The learned potential PET-OMat, relaxations of a supercell with a vacancy (53 atoms, 1 defect position): 36 s on 16 vCPUs (AMD EPYC).", "r²SCAN relaxation in a fixed cell, 2 runs (53 atoms, 3×3×3 k-mesh, 6 steps): 1.7 to 2.1 min each on 16 vCPUs (Intel Xeon).", "r²SCAN single point, 7 runs: from 50 s (9 atoms, 1,050 k-points) to 3.2 min (53 atoms, 175 k-points) on 16 vCPUs (Intel Xeon), summing to 15 min.", "r²SCAN single point (9 atoms, 162 k-points): 19 s on 4 vCPUs (Intel Xeon).", "r²SCAN relaxation in a fixed cell, 2 runs (3×3×3 k-mesh, 5 steps): 5.0 min (53 atoms) and 18 min (54 atoms) on 4 vCPUs (Intel Xeon).", "r²SCAN single point, 3 runs (53 atoms): from 3.3 min to 9.0 min (both of those: 3×3×3 k-mesh, spin-polarised) on 16 vCPUs (Intel Xeon), summing to 18 min.", "Together these used 11 vCPU-hours.", "Its runs, timed or not, include those on the perfect crystal, but not any shared ones behind its element's energy.", "Besides those, the learned potential PET-OMat, relaxations with an atom of another element moved into the empty site: 8 min on 16 vCPUs (AMD EPYC), for 64 vacancies at once."]}}